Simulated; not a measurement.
{"formula": "MoTeS", "space_group": "R3m", "property": "refractive index and optical absorption", "method": {"name": "r²SCAN+rVV10 by independent particles, moved to HSE06's gap, without excitons, local fields, phonons or spin–orbit coupling", "program": "dft", "known_error": "In our tests on 54 crystals with direct gaps over 1.2 eV, it missed the refractive index measured below the gap by 3% on average, while Abbe numbers were about a quarter too high, and absorption near the edge was often only half the measured."}, "notes": ["Local fields would lower the index and the absorption most for light polarised perpendicular to its layers. In our tests on four layered semiconductors, that index less the one within the layers was 0.2 to 0.6 too high, so a large birefringence may be half the real one, and a small one many times too small or of the wrong sign. If p, d or f levels of Te form a band edge, spin–orbit coupling mixes them, which can shrink the spread between polarisations.", "Coordinates of k are in the reciprocal axes of the conventional cell.", "The remaining notes are on the crystal's structure and ground state.", "Without spin–orbit coupling, a narrow gap in r²SCAN+rVV10 of a compound of Sb, Te, Hg or Tl can be too wide as well as too narrow."], "caution": "Some of these results are doubtful; see the notes after them.", "structure": {"cell": {"a": 3.355, "c": 19.643}, "sites": [["Mo", "3a", 0, 0, 0], ["Te", "3a", 0, 0, 0.4298], ["S", "3a", 0, 0, 0.2588]], "relaxed_in": "r²SCAN+rVV10", "starting_structure": "a calculated one from the Open Quantum Materials Database"}, "values": {"refractive_index_at_long_wavelengths": 3.8, "electronic_permittivity": 14.5, "refractive_index_at_589_nm": 5.08, "refractive_index_at_589_nm_by_polarisation": {"across c": 5.55, "along c": 4.03}, "birefringence_at_long_wavelengths": 0.859, "birefringence_at_589_nm": 1.521, "abbe_number": null, "onset_of_direct_absorption_at_1_per_μm_eV": 1.84, "onset_above_band_gap_eV": 0.9, "onset_of_direct_absorption_at_10_per_μm_eV": 1.86, "direct_absorption_at_589_nm_per_μm": 19, "efficiency_of_an_ideal_solar_cell_0.5_μm_thick_by_direct_absorption_percent": 10.7}, "ground_state": {"method": "r²SCAN+rVV10", "program": "dft", "energy_above_hull_meV_per_atom": 56, "magnetic_order": "none"}, "notes_on_the_results": {"notes": ["Every transition is moved up by 0.34 eV, which makes the least direct gap 1.84 eV, as in HSE06. The band gap in HSE06 is 0.94 eV, and without phonons nothing is absorbed between the two.", "The transition across r²SCAN+rVV10's least direct gap, at a point near k = (0.33, 0.34, 0.5), is allowed: its Kane energy 2|p|²/m is 1.70 eV, as a mean over polarisations (2.5 across c and 0.00 along c).", "Some polarisation reaches 1 per μm at 1.84 eV, and at 2.07 eV all of them do, a spread of 0.23 eV. By axis, it is first reached at 1.84 eV across c and 2.07 eV along c.", "Up to 9 eV, the mean ε₂, smoothed, has peaks of 15 at 2.3 eV, 21 at 3.1 eV, 20 at 4.1 eV and 16 at 4.7 eV.", "Light of 589 nm lies above the direct gap, so the index there is the real part of a complex one, which we haven't tested and which can change fast with the wavelength. The mean index doesn't rise from 656 nm to 486, where it is 5.09 and 4.30, so it has no Abbe number.", "Sunlight (AM1.5G) offers 51.3 mA/cm² above the band gap of 0.94 eV, of which a film 500 nm thick on a mirror, with no reflection at its front, absorbs 18.4 by direct transitions. With only the radiative loss of a perfect absorber with that gap, a film's efficiency would be 10.7%. With so indirect a gap a real film also absorbs with a phonon's help, as silicon does, and could be far more efficient.", "Spin–orbit coupling, which is left out, narrows the least direct gap by 0.17 eV, and may move the onsets by as much.", "The onsets share the error of HSE06's gap. In our tests on 27 semiconductors to which it gave under 1 eV, HSE06 missed the measured gap by 0.2 eV on average."]}, "run_times": {"this_property": ["HSE06 single point with band energies (3 atoms, 256 k-points, bands at 4 k-points): 14 s on 16 vCPUs (AMD EPYC).", "HSE06 single point (3 atoms, 256 k-points): 16 s on 16 vCPUs (AMD EPYC).", "r²SCAN+rVV10 single point with independent-particle optics, 2 runs (3 atoms, 578 k-points): 23 s (1 k-point for the optics, 11 empty bands) and 7.2 min (18 empty bands) on 4 vCPUs (AMD EPYC).", "Together these used 38 vCPU-minutes."]}}